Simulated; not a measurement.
{"material": "amorphous Sc₀.₉Si₀.₁O₁.₅₅ on Si₃Ge", "family": "amorphous insulators on silicon, germanium and other cubic channels", "design": {"channel": "Si3Ge", "host": "Sc", "guest": "Si", "share": 0.1, "nitrogen": 0}, "what": "one cell of amorphous Sc₀.₉Si₀.₁O₁.₅₅", "formula": "Sc38O65Si4", "method": "Quenched from the melt with the learned potential PET-MAD, which also gave the vibrations, and relaxed with its cell in r²SCAN (our DFT code). The gap with vibrations is from one snapshot, so its difference from the gap at rest is noisy. A gap is at Γ. It passes over one filled level for every 20 anions, and up to as many empty ones that are spread over fewer than ten atoms. Our DFT code is version 0.2.0, and VASP is version 6.6.1, in our patched build r10. PET-MAD gives forces in two ways, as the gradient of its energy and by a quicker direct prediction, which needn't agree with it. This cell was quenched with the gradient, and the glasses in the method's own check against measurements with the direct forces. The optical permittivity is from r²SCAN in VASP.", "check_against_measurements": {"summary": "This method failed its check, against internal photoemission from one group on 12 channels and photoemission from seven groups on silicon. Between channels, a change in the insulator's conduction edge over the channel's valence edge was 0.68 eV off (root mean square), where 0.5 was allowed and predicting no change gives 0.70. A change of insulator was 0.69 eV off for electrons, against 0.64, and 0.87 for holes, against 0.92. Without silica, both were about twice as far off as predicting no change. Against internal photoemission, the conduction edges of insulators other than silica lay 0.5 eV too low on silicon, on average, and 0.5 eV too high on germanium. Barriers for holes were 0.7 eV too high on average, and Al₂O₃'s and HfO₂'s on silicon 0.9 to 2.3 eV too high. Nine of the alloy channels weren't compared, SiGe among them. The channel's gap, which the barrier for electrons subtracts, is unchecked, as are the density, the permittivity and the bonds.", "properties": {}}, "caveats": ["By our own rule, a cell is partly crystallised if its cations' strongest Bragg peak is over half a perfect crystal's. Glassy ones have 0.15 to 0.4 of it, and some lie between.", "The hybrid's gaps of these glasses can miss those of real films by about 2 eV either way. Silica's is 9.9 eV against a measured 8.9 (Afanas'ev and Stesmans, 2000)."], "quench_ps": 13.8, "partly_crystallised": false, "density_g_cm3": 3.588, "optical_permittivity_zz": 3.931, "gap_ev": {"r2scan": 4.375, "hse06": 5.611, "dielectric_dependent_pbe0": 6.422, "dielectric_dependent_pbe0_with_vibrations": 6.193}, "cations": {"Sc": {"anions_around": 5.868, "median_bond_angstrom": 2.108}, "Si": {"anions_around": 4.0, "median_bond_angstrom": 1.636}}, "largest_force_left_ev_angstrom": 0.044, "structure_from_learned_potential": {"lattice_angstrom": [[10.999, 0.0, 0.0], [0.0, 10.999, 0.0], [0.0, 0.0, 10.999]], "sites_fractional": [["Sc", 0.659, 0.4222, 0.8748], ["Sc", 0.6974, 0.945, 0.8423], ["Sc", 0.3753, 0.2811, 0.9772], ["O", 0.949, 0.2763, 0.0943], ["Sc", 0.4841, 0.7963, 0.2133], ["O", 0.153, 0.9984, 0.8641], ["Sc", 0.5861, 0.4895, 0.2292], ["Sc", 0.2766, 0.5392, 0.5631], ["O", 0.0885, 0.8861, 0.344], ["O", 0.5363, 0.0361, 0.8725], ["O", 0.0439, 0.8562, 0.6382], ["Sc", 0.3333, 0.5873, 0.1234], ["Si", 0.7771, 0.3544, 0.3706], ["O", 0.5407, 0.9281, 0.4852], ["O", 0.8486, 0.5864, 0.6564], ["O", 0.9514, 0.6772, 0.3815], ["O", 0.8513, 0.8863, 0.9371], ["O", 0.637, 0.3944, 0.4061], ["Sc", 0.2264, 0.7523, 0.352], ["Sc", 0.9399, 0.6894, 0.9813], ["Sc", 0.5611, 0.411, 0.5815], ["Sc", 0.7185, 0.9452, 0.5617], ["O", 0.9464, 0.0316, 0.1933], ["O", 0.1921, 0.5787, 0.29], ["Sc", 0.7019, 0.6804, 0.7355], ["O", 0.8147, 0.3177, 0.8922], ["O", 0.1737, 0.0337, 0.1752], ["Sc", 0.322, 0.1637, 0.5567], ["Sc", 0.1648, 0.7375, 0.7109], ["O", 0.4282, 0.144, 0.3987], ["O", 0.4513, 0.5432, 0.5143], ["Sc", 0.8293, 0.2339, 0.7141], ["O", 0.312, 0.1817, 0.8395], ["O", 0.1229, 0.3346, 0.895], ["O", 0.2281, 0.3707, 0.4965], ["O", 0.0274, 0.1424, 0.3907], ["Sc", 0.4392, 0.6866, 0.7963], ["O", 0.8853, 0.98, 0.5055], ["Sc", 0.2532, 0.4033, 0.3181], ["Sc", 0.3788, 0.8796, 0.5737], ["O", 0.78, 0.2437, 0.2688], ["O", 0.4081, 0.7748, 0.3831], ["O", 0.5982, 0.7748, 0.8642], ["O", 0.8188, 0.7225, 0.1251], ["Sc", 0.8406, 0.0756, 0.3556], ["Sc", 0.9188, 0.7332, 0.5507], ["O", 0.95, 0.1109, 0.7809], ["O", 0.0097, 0.5402, 0.8364], ["O", 0.0568, 0.3738, 0.3223], ["O", 0.6728, 0.3253, 0.7015], ["Sc", 0.1995, 0.5133, 0.8919], ["Si", 0.0646, 0.9396, 0.2083], ["O", 0.0708, 0.5897, 0.6123], ["O", 0.2477, 0.7236, 0.5382], ["O", 0.7357, 0.7469, 0.5004], ["O", 0.664, 0.414, 0.0776], ["O", 0.2865, 0.5703, 0.7406], ["O", 0.4465, 0.2848, 0.6197], ["O", 0.4127, 0.046, 0.6639], ["Si", 0.5378, 0.0425, 0.3895], ["Sc", 0.9689, 0.3948, 0.9623], ["O", 0.1372, 0.1641, 0.6108], ["O", 0.5289, 0.2994, 0.8904], ["Sc", 0.9855, 0.9303, 0.8108], ["Sc", 0.7863, 0.7284, 0.3125], ["Sc", 0.7657, 0.2554, 0.0836], ["O", 0.8525, 0.2974, 0.4855], ["O", 0.9751, 0.3681, 0.6713], ["O", 0.3077, 0.4432, 0.0139], ["O", 0.8222, 0.4794, 0.3008], ["O", 0.7883, 0.8475, 0.71], ["O", 0.0706, 0.77, 0.8723], ["Sc", 0.5399, 0.181, 0.7448], ["Sc", 0.0788, 0.0007, 0.507], ["Sc", 0.2159, 0.8331, 0.0084], ["Sc", 0.8007, 0.9258, 0.1132], ["O", 0.5082, 0.6333, 0.096], ["O", 0.5715, 0.5441, 0.7575], ["O", 0.7149, 0.0823, 0.0518], ["O", 0.67, 0.0944, 0.4252], ["O", 0.0543, 0.8309, 0.1095], ["O", 0.3679, 0.9366, 0.0113], ["O", 0.6202, 0.8614, 0.0908], ["O", 0.2835, 0.6702, 0.9561], ["O", 0.2368, 0.2543, 0.221], ["Sc", 0.5462, 0.697, 0.4722], ["Sc", 0.0605, 0.2064, 0.2174], ["Sc", 0.0447, 0.2967, 0.4981], ["Sc", 0.1259, 0.1758, 0.801], ["O", 0.4117, 0.4627, 0.2448], ["O", 0.3012, 0.7694, 0.1776], ["O", 0.499, 0.9868, 0.2542], ["O", 0.5184, 0.7533, 0.6438], ["O", 0.7753, 0.6081, 0.9018], ["O", 0.3189, 0.8303, 0.7545], ["Sc", 0.9977, 0.536, 0.2621], ["Sc", 0.5339, 0.0252, 0.0547], ["O", 0.7749, 0.9073, 0.2945], ["O", 0.2593, 0.9892, 0.4869], ["Sc", 0.6616, 0.6955, 0.0204], ["Si", 0.9726, 0.514, 0.6948], ["Sc", 0.3353, 0.1045, 0.2333], ["Sc", 0.3474, 0.0007, 0.8382], ["O", 0.4389, 0.1722, 0.1055], ["O", 0.702, 0.0785, 0.703], ["O", 0.0149, 0.5442, 0.0741], ["O", 0.612, 0.6665, 0.2978]]}, "structure_after_r2scan": {"lattice_angstrom": [[11.021, 0.096, -0.127], [0.096, 10.749, -0.396], [-0.127, -0.396, 11.193]], "sites_fractional": [["Sc", 0.661, 0.411, 0.8633], ["Sc", 0.6842, 0.918, 0.8596], ["Sc", 0.3699, 0.295, 0.9969], ["O", 0.9132, 0.3439, 0.1278], ["Sc", 0.4811, 0.802, 0.2549], ["O", 0.166, 0.9518, 0.8401], ["Sc", 0.5796, 0.5158, 0.2016], ["Sc", 0.2575, 0.5105, 0.5823], ["O", 0.0707, 0.9031, 0.3518], ["O", 0.5329, 0.032, 0.8845], ["O", 0.0309, 0.8422, 0.6282], ["Sc", 0.3189, 0.6055, 0.1272], ["Si", 0.7604, 0.41, 0.3597], ["O", 0.5614, 0.9525, 0.4711], ["O", 0.8745, 0.5596, 0.6593], ["O", 0.001, 0.6777, 0.3605], ["O", 0.858, 0.8869, 0.9469], ["O", 0.6571, 0.4676, 0.4558], ["Sc", 0.2044, 0.7593, 0.3749], ["Sc", 0.9364, 0.7075, 0.9924], ["Sc", 0.5661, 0.3953, 0.5953], ["Sc", 0.7258, 0.908, 0.5729], ["O", 0.9424, 0.0672, 0.2031], ["O", 0.1954, 0.5746, 0.2626], ["Sc", 0.7378, 0.6598, 0.7368], ["O", 0.8052, 0.3078, 0.9072], ["O", 0.1675, 0.0391, 0.1842], ["Sc", 0.3159, 0.1794, 0.5597], ["Sc", 0.186, 0.7726, 0.7152], ["O", 0.406, 0.1334, 0.3959], ["O", 0.4373, 0.5457, 0.5651], ["Sc", 0.8215, 0.1675, 0.6925], ["O", 0.3026, 0.1727, 0.8697], ["O", 0.074, 0.2383, 0.9771], ["O", 0.2435, 0.344, 0.4718], ["O", 0.0292, 0.1342, 0.4165], ["Sc", 0.4638, 0.6642, 0.7354], ["O", 0.8527, 0.0407, 0.5435], ["Sc", 0.2617, 0.4013, 0.3001], ["Sc", 0.4125, 0.8887, 0.565], ["O", 0.6781, 0.3585, 0.244], ["O", 0.4091, 0.7493, 0.4116], ["O", 0.5969, 0.7456, 0.8512], ["O", 0.8137, 0.7248, 0.1282], ["Sc", 0.837, 0.1022, 0.3761], ["Sc", 0.9753, 0.6747, 0.5349], ["O", 0.9521, 0.08, 0.783], ["O", 0.0422, 0.4465, 0.8077], ["O", 0.0738, 0.3679, 0.2982], ["O", 0.6701, 0.2882, 0.6981], ["Sc", 0.1742, 0.5664, 0.8981], ["Si", 0.0506, 0.9624, 0.2259], ["O", 0.0653, 0.4821, 0.5744], ["O", 0.1891, 0.6758, 0.5392], ["O", 0.8035, 0.7462, 0.4993], ["O", 0.6526, 0.4814, 0.0403], ["O", 0.2754, 0.5937, 0.7499], ["O", 0.4317, 0.2933, 0.6422], ["O", 0.409, 0.0529, 0.6668], ["Si", 0.5414, 0.0646, 0.3807], ["Sc", 0.9623, 0.3832, 0.9611], ["O", 0.1542, 0.1488, 0.6352], ["O", 0.5269, 0.3012, 0.8997], ["Sc", 0.9641, 0.8975, 0.8006], ["Sc", 0.8111, 0.7332, 0.3181], ["Sc", 0.7428, 0.2896, 0.0834], ["O", 0.8526, 0.3043, 0.4042], ["O", 0.9307, 0.3085, 0.6377], ["O", 0.2875, 0.4637, 0.9965], ["O", 0.8337, 0.5273, 0.3142], ["O", 0.7966, 0.8342, 0.7286], ["O", 0.0539, 0.7241, 0.8429], ["Sc", 0.5346, 0.1702, 0.7541], ["Sc", 0.0738, 0.0017, 0.5292], ["Sc", 0.2206, 0.8707, 0.0589], ["Sc", 0.8048, 0.9372, 0.1214], ["O", 0.4964, 0.6678, 0.1139], ["O", 0.6014, 0.5257, 0.7343], ["O", 0.7224, 0.1065, 0.0817], ["O", 0.6557, 0.152, 0.3921], ["O", 0.0371, 0.8514, 0.1175], ["O", 0.3606, 0.9809, 0.0397], ["O", 0.6407, 0.8769, 0.0508], ["O", 0.258, 0.7071, 0.987], ["O", 0.2465, 0.2641, 0.1703], ["Sc", 0.5531, 0.6447, 0.4684], ["Sc", 0.0623, 0.222, 0.1567], ["Sc", 0.0395, 0.3072, 0.4654], ["Sc", 0.1238, 0.1422, 0.8178], ["O", 0.414, 0.4752, 0.235], ["O", 0.296, 0.7991, 0.2131], ["O", 0.51, 0.9916, 0.2467], ["O", 0.5733, 0.7571, 0.6151], ["O", 0.7974, 0.6112, 0.8989], ["O", 0.3617, 0.8245, 0.7294], ["Sc", 0.007, 0.5261, 0.2325], ["Sc", 0.5492, 0.0431, 0.0651], ["O", 0.7906, 0.9218, 0.3032], ["O", 0.2444, 0.9238, 0.5076], ["Sc", 0.6582, 0.6862, 0.0165], ["Si", 0.972, 0.4478, 0.6791], ["Sc", 0.3424, 0.1086, 0.2061], ["Sc", 0.3558, 0.9922, 0.8458], ["O", 0.4652, 0.2017, 0.1209], ["O", 0.6832, 0.0423, 0.7168], ["O", 0.0301, 0.5527, 0.0448], ["O", 0.624, 0.6818, 0.3085]]}, "run_times": ["r²SCAN and HSE06 on the channel's crystal in our DFT code (8 atoms): 120 s on 16 vCPUs (Intel Xeon).", "melt and quench of the insulator on the channel with PET-MAD, 10 runs (229 atoms): 1,013 to 1,483 s each on 16 vCPUs (AMD EPYC, Intel Xeon).", "r²SCAN relaxation of the stack in our DFT code, 10 runs (229 atoms): 141 to 618 s each on 16 vCPUs (AMD EPYC, Intel Xeon).", "melt, quench and vibrations of the glass with PET-MAD, on its energy's gradient, 6 runs (107 atoms): 3,267 to 3,553 s each on 4 vCPUs (AMD EPYC).", "r²SCAN relaxation of the glass in our DFT code, 6 runs (107 atoms): 120 to 359 s each on 16 vCPUs (AMD EPYC, Intel Xeon).", "levels of the glass in our DFT code, once with HSE06 and twice with dielectric-dependent PBE0, 6 runs (107 atoms): 250 to 1,252 s each on 16 vCPUs (AMD EPYC, Intel Xeon)."]}